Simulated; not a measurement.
{"formula": "MnSe", "space_group": "F-43m", "property": "piezoelectric response", "method": {"name": "r²SCAN, from the Berry phases and stresses of strained cells, the Born charges and the vibrations at Γ, at 0 K, with those charges from Berry phases, and with the electronic permittivity in HSE06, in its magnetic order and averaged over that order's domains", "program": "dft", "known_error": "In our tests of r²SCAN on three crystals like wurtzite, d₃₃ was 2 to 20% from the measured one, and a soft crystal's coefficients, or those whose electrons' and atoms' parts largely cancel, can be much further off; none of those tests was on a magnet."}, "notes": ["Perturbation theory here doesn't take r²SCAN with spin, so the electronic permittivity, on which k² and g rest in part, is HSE06's. In our tests HSE06's electronic permittivity was 5% below the measured one in MnO, and 7 to 25% below PBEsol+U's in four oxides.", "The coefficients are the independent ones of one structural domain, in Voigt's notation, with x along a and y in the plane of a and b. e is for a held strain, and d for a free crystal. Both change sign in the inverted crystal.", "The remaining notes are on the crystal's structure and ground state.", "r²SCAN can choose the wrong magnetic order, or give one to a crystal that really has none."], "caution": "Some of these results are doubtful; see the notes after them.", "values": {"largest_longitudinal_e_C_per_m2": 0.09, "largest_longitudinal_d_pC_per_N": 2.3, "largest_shear_d_pC_per_N": 4.0, "size_of_hydrostatic_d_pC_per_N": 0.0, "largest_longitudinal_g_mV_m_per_N": 33.2, "largest_thickness_coupling_k2_percent": 0.2, "largest_shear_thickness_coupling_k2_percent": 0.5, "largest_clamped_film_e31f_C_per_m2": 0.09, "largest_harvesting_figure_GPa": 0.13, "e_C_per_m2": {"e14": 0.08}, "d_pC_per_N": {"d14": 4.0}, "elastic_constants_GPa": {"C11": 64.7, "C12": 45.9, "C44": 20.5}}, "structure": {"cell": {"a": 5.841}, "sites": [["Mn", "4a", 0, 0, 0], ["Se", "4c", 0.25, 0.25, 0.25]], "relaxed_in": "r²SCAN", "starting_structure": "a measured one from the Crystallography Open Database"}, "ground_state": {"method": "r²SCAN", "program": "dft", "energy_above_hull_meV_per_atom": 0, "magnetic_order": "antiferromagnetic"}, "notes_on_the_results": {"notes": ["The longitudinal e is largest in size along [111], at +0.09 C/m². Of that, −0.78 comes from the electrons with the atoms held, and +0.87 from the atoms' shifts, which follow the vibration at 215 cm⁻¹ (59% Mn and 41% Se, by kinetic energy).", "A plate's most nearly longitudinal thickness vibration has a coupling k² of up to 0.2%, with the plate's normal along [111]. Along it, the static permittivity with the cell held is 7.8, and the stiffness against stretching is 80 GPa. A shear thickness vibration's k² is up to 0.5%, with the normal along [110]. Its motion is along (x, y, z) = (0.00, 0.00, 1.00), with an e of 0.08 C/m² in size and a stiffness at zero field of 20.5 GPa. The static permittivity along that normal is 7.8.", "In a film that its substrate holds in the plane, the transverse coefficient e₃₁,f, which is the charge on its faces for a stretch in the plane, is up to 0.09 C/m² in size, with the film's normal along [111]. With that normal, e₃₁,f is −0.09 C/m² for any stretch in the plane. Of the −0.09, +0.77 comes from the electrons with the atoms held, and −0.86 from the atoms' shifts, which follow the vibration at 215 cm⁻¹ (59% Mn and 41% Se, by kinetic energy). The harvesting figure e₃₁,f²/ε is up to 0.13 GPa, with the normal along [111], where the film's relative permittivity is 7.8.", "In size, the largest longitudinal d is 2.3 pC/N, along [111]. The largest voltage coefficient g of a plate with electrodes on its faces, which is d over the free crystal's permittivity, both along its normal, is 33.2 mV m/N, along [111]. The largest shear coefficient of any cut is 4.0 pC/N in size, with the field along [001], and the shear in the plane normal to the field. The crystal isn't polar, so an equal pressure on all sides gives no polarisation.", "No total e here reaches 0.1 C/m², and two programs' values can differ by 0.02 C/m², so e and the figures that follow from it are rough.", "For comparison, the crystal was relaxed again and calculated wholly in PBEsol, with a U of 3.9 eV on Mn. Its volume there is 2.7% larger. Its gap on the k-mesh is then 2.25 eV. That gives a largest longitudinal e of 0.14 C/m² and d of 3.6 pC/N. That relaxation, and any run in PBEsol with phonons or Berry phases, count in this record's times, but not in its values.", "The remaining notes are on the crystal's structure and ground state.", "In its magnetic order, a distortion strains the crystal by up to 0.4%, which is averaged out in the structure that is given.", "Without a U, the gap in r²SCAN of a compound with moments on an open d shell can be several times too narrow."]}, "run_times": {"this_property": ["r²SCAN finite-difference Γ-point phonons with their ground state (8 atoms, 75 k-points, spin-polarised): 45 s on 16 vCPUs (AMD EPYC).", "r²SCAN single point with Berry-phase polarisation, 7 runs (8 atoms, 5×5×5 k-mesh, spin-polarised): 12 to 33 s each on 4 vCPUs (AMD EPYC), summing to 2.3 min.", "r²SCAN single point with Berry-phase polarisation, 3 runs (8 atoms, 5×5×5 k-mesh, spin-polarised): 15 to 19 s each on 16 vCPUs (AMD EPYC), summing to 49 s.", "HSE06 single point (8 atoms, 3×3×3 k-mesh, spin-polarised): 22 s on 16 vCPUs (AMD EPYC).", "HSE06 DFPT permittivity and Born charges with their ground state (8 atoms, 3×3×3 k-mesh, further k-points of its own for the field's response, spin-polarised): 2.2 min on 32 vCPUs (AMD EPYC).", "PBEsol+U single point, 2 runs (8 atoms, spin-polarised): 8 s (75 k-points) and 14 s (200 k-points) on 4 vCPUs (AMD EPYC).", "PBEsol+U relaxation (8 atoms, 75 k-points, spin-polarised, 5 steps): 14 s on 4 vCPUs (AMD EPYC).", "PBEsol+U single point with band energies, 2 runs (8 atoms, 200 k-points, spin-polarised): 14 s (bands at 3 k-points) and 29 s (bands at 49 k-points) on 4 vCPUs (AMD EPYC).", "PBEsol+U DFPT Γ-point phonons, permittivity and Born charges with their ground state (8 atoms, 75 k-points, further k-points of its own for the field's response, spin-polarised): 36 s on 16 vCPUs (AMD EPYC).", "PBEsol+U single point with Berry-phase polarisation, 5 runs (8 atoms, 5×5×5 k-mesh, spin-polarised): 9 to 14 s each on 4 vCPUs (AMD EPYC), summing to 56 s.", "Together these used 2.1 vCPU-hours."]}}